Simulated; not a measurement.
{"formula": "Y6Si2AsSe3", "space_group": "C2/m", "property": "orbital make-up of the electronic states", "method": {"name": "r²SCAN, with Löwdin's projections of the states", "program": "our DFT code", "known_error": "In our tests on 61 crystals, our DFT code and VASP agreed within 0.05 eV on a centre and 1 point on a share nine times in ten, but another choice of orbitals often changes a share by 10 to 60% of itself, and typically moves a centre by 0.1 eV, or by 0.3 for an early metal's d and 0.7 for a metal's p."}, "notes": ["Our DFT code projects the states on free atoms' orbitals, made orthogonal by Löwdin's method, and our own script averages over energy, so counts and shares are approximate.", "A shell's centre is the mean energy of the middle 80% of its filled states, over all its element's atoms, and its marks are the means around their 10% and 90% points. Its count includes its share of the bonds, so a formally empty shell has one too.", "Energies are from the Fermi level, and states are counted down to −17 eV. A shell may have gaps between its marks, so its centre is a mean and needn't be a level. Weight in a distant band can pull a mark far out, and the centre too.", "Densities of states are of both spins, and are converged to about 5%, except beside narrow peaks and in dips. Those at the Fermi level are averaged over about 0.1 eV, so beside a steep edge they take in its tail.", "The rest of the states lies in shells that aren't named, such as most elements' outer s, or in no orbital, as between the atoms. Most metals' empty p shells aren't projected on, so their neighbours' counts and shares take in part of that weight.", "The d shell of Y is wide enough to take in part of the neighbours' states, so its weight in the filled states and at the Fermi level can be too high.", "These states are calculated without spin–orbit coupling, which would split Se 4p."], "structure": {"cell": {"a": 18.003, "b": 4.108, "c": 8.261, "beta": 103.57}, "sites": [["Y", "4i", 0.165, 0, 0.0947], ["Y", "4i", 0.1702, 0, 0.5754], ["Y", "4i", 0.4945, 0, 0.7546], ["Si", "4i", 0.3336, 0, 0.6672], ["As", "2a", 0, 0, 0], ["Se", "2c", 0, 0, 0.5], ["Se", "4i", 0.335, 0, 0.1657]], "relaxed_in": "r²SCAN", "starting_structure": "a calculated one from the Alexandria database"}, "values": {"filled_shells": {"Y 4d": {"electrons_per_atom": 2.0, "centre_eV": null, "lower_mark_eV": null, "upper_mark_eV": -0.9}, "Si 3p": {"electrons_per_atom": 3.3, "centre_eV": -1.73, "lower_mark_eV": -3.1, "upper_mark_eV": -1.0}, "As 4s": {"electrons_per_atom": 1.5, "centre_eV": -11.16, "lower_mark_eV": -11.3, "upper_mark_eV": -10.7}, "As 4p": {"electrons_per_atom": 4.0, "centre_eV": -3.01, "lower_mark_eV": -4.3, "upper_mark_eV": -2.1}, "Se 4p": {"electrons_per_atom": 4.7, "centre_eV": -4.44, "lower_mark_eV": -5.3, "upper_mark_eV": -3.2}}, "states_at_the_fermi_level_per_eV_per_atom": 0.18, "mean_states_per_eV_per_atom_in_ranges_from_the_fermi_level": {"−1.5 to 0 eV": 0.32, "−0.3 to 0 eV": 0.16, "0 to 0.3 eV": 0.24, "0 to 1.5 eV": 0.37}, "shares_at_the_fermi_level_percent": {"Y 4d": 79, "Si 3p": 8, "Se 4p": 6, "As 4p": 2, "the rest": 4}, "states_at_the_fermi_level_per_eV_per_atom_of_its_element": {"Y 4d": 0.28, "Si 3p": 0.091, "As 4s": 0.001, "As 4p": 0.048, "Se 4p": 0.041}}, "ground_state": {"method": "r²SCAN", "program": "our DFT code", "energy_above_hull_meV_per_atom": 4, "magnetic_order": "none"}, "notes_on_the_results": {"notes": ["Part of Y 4d lies far down, among the s bands, which pull its lower mark down to −8.5 eV, and can pull its centre too, which comes out at −3.11 eV, so neither is given as a value.", "Within 1.5 eV of the Fermi level the density of states, per eV and atom and averaged over about 0.1 eV, is highest (0.84) at the lower end of that range. Within 1.5 eV of the Fermi level it is lowest (0.094) at −0.50 eV."]}, "run_times": {"this_property": ["Our DFT code, r²SCAN single point with density of states (12 atoms, 405 k-points, 2,312-point k-mesh for the density of states): 89 s on 16 vCPUs (AMD EPYC)."]}}